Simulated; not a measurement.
{"formula": "C10H10Cd2N4O10", "space_group": "P2_1/c", "property": "spin–orbit splittings at the band edges", "method": {"name": "r²SCAN with spin–orbit coupling", "program": "dft", "known_error": "In our tests on 11 semiconductors with no atom heavier than tellurium, r²SCAN's split-off energies were typically 5% under the measured ones (in Carrier and Wei, arXiv:cond-mat/0403409), while its gaps are usually too narrow, and its spin splittings have had only one test against measurement (Sakano et al., arXiv:1205.3005)."}, "notes": ["The bands, and so the gap, were made self-consistent with spin–orbit coupling, with no atom moved.", "The crystal has an inversion, which with time reversal keeps every level twofold, so no band's spins are split.", "Coordinates of k are in the reciprocal axes of the conventional cell.", "The remaining notes are on the crystal's structure and ground state.", "The gap in r²SCAN+rVV10 is typically 20 to 30% too narrow, by our tests."], "caution": "The crystal's structure or ground state is in some doubt; see the notes after the results.", "structure": {"cell": {"a": 10.259, "b": 6.246, "c": 13.827, "beta": 127.7}, "sites": [["Cd", "4e", 0.2222, 0.1699, 0.187], ["C", "4e", 0.0135, 0.0501, 0.4551], ["C", "4e", 0.3102, 0.7182, 0.4611], ["C", "4e", 0.4454, 0.2331, 0.4932], ["C", "4e", 0.4143, 0.709, 0.6845], ["C", "4e", 0.4276, 0.7305, 0.5854], ["O", "4e", 0.0496, 0.5221, 0.71], ["O", "4e", 0.052, 0.0425, 0.6454], ["O", "4e", 0.0998, 0.2165, 0.4889], ["O", "4e", 0.2736, 0.6713, 0.6579], ["O", "4e", 0.4558, 0.2286, 0.7076], ["N", "4e", 0.4205, 0.2382, 0.3879], ["N", "4e", 0.3929, 0.7595, 0.9136], ["H", "4e", 0.0137, 0.5168, 0.7613], ["H", "4e", 0.0184, 0.1255, 0.8561], ["H", "4e", 0.1791, 0.694, 0.4054], ["H", "4e", 0.354, 0.2094, 0.5072], ["H", "4e", 0.3426, 0.7524, 0.8229]], "relaxed_in": "r²SCAN+rVV10", "starting_structure": "a measured one from the Crystallography Open Database"}, "values": {"r²SCAN_gap_without_the_coupling_eV": 3.51, "r²SCAN_gap_with_the_coupling_eV": 3.51, "valence_top_at": "Γ", "conduction_bottom_at": "near k = (0.5, 0.5, −0.08)", "valence_spin_splitting_meV": 0, "valence_spin_splitting_coefficient_α_eV_Å": 0, "conduction_spin_splitting_meV": 0, "conduction_spin_splitting_coefficient_α_eV_Å": 0}, "ground_state": {"method": "r²SCAN+rVV10", "program": "dft", "energy_above_hull_meV_per_atom": 128, "magnetic_order": "none"}, "notes_on_the_results": {"notes": ["Without the coupling, neither edge is a threefold level that lies clear of the other bands, so no split-off energy is given.", "The remaining notes are on the crystal's structure and ground state.", "The crystal's relaxation moved far from the starting structure.", "Its volume ends 8% smaller and its cell's b ends 10% shorter than in the measured structure from which it began. The calculation leaves out thermal and zero-point expansion."]}, "run_times": {"this_property": ["r²SCAN single point, 2 runs (72 atoms): 9 s (18 k-points) and 22 s (54 k-points) on 16 vCPUs (AMD EPYC).", "r²SCAN single point with band energies, 2 runs (72 atoms, 18 k-points): 28 s (bands at 46 k-points) and 29 s (bands at 36 k-points) on 16 vCPUs (AMD EPYC).", "r²SCAN+SOC single point with band energies (72 atoms, 18 k-points, with a search for the band edges over many further k-points): 40 s on 16 vCPUs (AMD EPYC).", "Together these used 34 vCPU-minutes."]}}